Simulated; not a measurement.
{"material": "amorphous Fe₇₂B₁₇Zr₁₁", "nominal_atomic_percent": {"B": 17.0, "Fe": 72.0, "Zr": 11.0}, "how_its_cells_were_made": "The learned potential PET-OMat-S 1.0 cooled 4 melts of about 100 atoms (starting temperature 3100 to 3200 K) at 85 to 87 K/ps, with its pressure corrected to DFT's, to 45% of their starting temperature, and then to 300 K in a few ps. VASP, in r²SCAN at one k-point, with collinear spin from a ferromagnetic start, then relaxed each glass's atoms and volume at 0 K. So fast a quench leaves more disorder than a real glass has, and the composition may really crystallise or unmix.", "cell": "Number 2 of 3. One cell's values scatter about the glass's.", "atoms_in_the_cell": {"B": 18, "Fe": 74, "Zr": 11}, "structure": {"method": "A learned potential's quench, relaxed in r²SCAN by VASP.", "cubic_cell_side_angstrom": 10.685, "positions_angstrom": {"B": [[2.93, 9.29, 1.63], [5.34, 6.79, 6.76], [9.78, 8.89, 3.82], [0.61, 0.98, 8.06], [10.04, 3.96, 7.27], [8.94, 7.47, 7.45], [1.19, 8.43, 6.31], [2.57, 7.57, 0.88], [3.35, 0.85, 4.9], [5.9, 1.02, 9.86], [10.18, 1.62, 3.16], [3.38, 3.23, 7.44], [4.47, 0.01, 9.93], [4.11, 4.39, 0.82], [8.92, 6.81, 0.41], [1.73, 10.36, 2.4], [8.81, 3.61, 5.97], [9.14, 6.67, 5.89]], "Fe": [[8.03, 2.98, 7.68], [4.31, 4.96, 6.66], [6.29, 7.24, 3.5], [0.62, 10.54, 6.42], [6.69, 0.84, 7.88], [10.64, 0.53, 10.1], [8.66, 5.4, 7.45], [5.24, 5.29, 2.58], [7.17, 7.57, 6.23], [6.33, 2.87, 9.24], [0.33, 5.0, 8.98], [1.01, 9.34, 0.43], [8.57, 7.08, 4.02], [6.38, 4.97, 8.0], [5.49, 2.87, 6.85], [0.97, 1.51, 1.63], [1.19, 8.14, 2.48], [2.64, 3.19, 1.5], [0.92, 9.48, 4.41], [5.03, 8.62, 5.18], [4.94, 0.48, 6.17], [7.19, 10.02, 6.18], [5.46, 1.33, 4.1], [4.41, 6.23, 4.67], [4.46, 2.2, 0.15], [9.49, 0.33, 4.72], [10.64, 9.29, 8.3], [6.73, 8.26, 1.21], [1.33, 1.09, 4.25], [10.23, 10.37, 2.36], [7.38, 6.07, 1.63], [0.38, 6.62, 7.05], [8.28, 1.19, 9.71], [4.28, 4.12, 9.23], [8.14, 10.53, 1.13], [9.11, 3.1, 4.02], [7.82, 1.4, 2.99], [2.44, 5.24, 8.01], [2.73, 0.41, 0.37], [9.16, 0.55, 7.4], [4.48, 6.48, 8.75], [4.46, 6.48, 0.45], [1.37, 3.69, 6.74], [10.34, 2.18, 6.1], [6.95, 2.13, 0.79], [0.19, 7.14, 4.53], [1.98, 5.49, 5.3], [4.22, 7.89, 2.49], [9.18, 8.97, 10.44], [9.44, 2.25, 1.21], [6.04, 4.55, 0.26], [0.51, 3.94, 0.64], [0.45, 6.67, 0.5], [8.11, 9.26, 8.23], [2.39, 5.32, 10.52], [3.25, 7.26, 6.71], [4.25, 1.46, 8.44], [2.38, 1.47, 6.71], [3.25, 1.31, 2.76], [5.14, 2.96, 2.3], [2.87, 9.74, 6.26], [9.31, 8.08, 1.96], [4.13, 8.78, 10.62], [9.51, 8.83, 5.93], [6.64, 9.83, 10.07], [10.2, 4.92, 5.31], [2.38, 10.45, 8.72], [2.57, 7.73, 4.55], [0.86, 3.36, 3.46], [7.46, 3.84, 2.37], [9.79, 7.01, 9.23], [10.11, 2.58, 8.8], [7.53, 1.77, 5.55], [3.34, 9.83, 3.74]], "Zr": [[6.9, 4.82, 5.09], [3.58, 3.31, 4.69], [8.61, 4.42, 10.23], [2.43, 5.67, 2.55], [1.94, 2.62, 9.48], [7.03, 7.09, 9.41], [5.03, 9.11, 7.97], [7.41, 9.56, 3.69], [5.28, 10.64, 1.64], [9.86, 5.31, 2.47], [2.05, 7.71, 9.06]]}}, "density": {"method": "The volume that VASP's r²SCAN gave after the learned potential's quench.", "known_error": "Against 31 measured amorphous metals it was 3% high on average, and its root-mean-square error in a change was 9%.", "g_per_cm3": 7.26}}